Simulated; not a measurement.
{"formula": "Sr3Ca4Sn4", "space_group": "Immm", "property": "band gap under pressure", "method": {"name": "r²SCAN, from cells of slightly less and more volume with the shape and atoms relaxed, at 0 K", "program": "dft", "known_error": "In our tests of r²SCAN on nine mostly stiff crystals without moments, the gap's dE/d ln V was on average 1.0 eV from the measured one and its dE/dP 7 meV per GPa, though a soft crystal's error per GPa can be many times that."}, "notes": ["The slopes leave out spin–orbit coupling, which can change them."], "caution": "The crystal's structure or ground state is in some doubt; see the notes after the results.", "values": {"gap_slope_with_pressure_meV_per_GPa": 34.6, "gap_slope_with_log_volume_eV": -1.09, "least_direct_gap_slope_with_log_volume_eV": -1.09, "hydrostatic_bulk_modulus_GPa": 31.5}, "structure": {"cell": {"a": 5.211, "b": 8.359, "c": 17.514}, "sites": [["Sr", "2a", 0, 0, 0], ["Sr", "4j", 0.5, 0, 0.3931], ["Ca", "8l", 0, 0.2907, 0.3261], ["Sn", "4h", 0, 0.1827, 0.5], ["Sn", "4i", 0, 0, 0.2103]], "relaxed_in": "r²SCAN", "starting_structure": "a calculated one from the Alexandria database"}, "ground_state": {"method": "r²SCAN", "program": "dft", "energy_above_hull_meV_per_atom": 64, "band_gap_eV": 0.2, "band_gap_with_spin_orbit_eV": 0.17, "magnetic_order": "none"}, "notes_on_the_results": {"notes": ["With 1% less and more volume (steps of 0.01 in ln V), and the shape and atoms relaxed, the pressure changes by +0.32 and −0.31 GPa, which is a bulk modulus of 31.5 GPa. Each 1% of volume changes a by 0.22%, b by 0.51% and c by 0.27%.", "The r²SCAN gap changes by +11 meV when squeezed and by −11 meV when stretched, so dE/d ln V is −1.09 eV and dE/dP is 34.6 meV per GPa.", "The gap stays direct, so the least direct gap has nearly the same slope.", "The remaining notes are on the crystal's structure and ground state.", "In r²SCAN, a gap as narrow as this crystal's is often half the real one, or less."]}, "run_times": {"this_property": ["r²SCAN relaxation in a fixed cell, 6 runs (11 atoms, 120 k-points): from 8 s (2 steps) to 28 s (3 steps) on 16 vCPUs (Intel Xeon), summing to 2.0 min.", "r²SCAN single point with band energies, 3 runs (11 atoms, 60 k-points, bands at 79 k-points): 12 to 22 s each on 16 vCPUs (Intel Xeon), summing to 48 s.", "Together these used 45 vCPU-minutes."]}}